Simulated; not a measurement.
{"formula": "Pt3Al", "space_group": "Pm-3m", "property": "surface energy and work function", "of": {"face": "(1 1 0)", "terminations": ["PtAl, with 2 Pt at 1.37 Å beneath it as cut", "2 Pt, with PtAl at 1.38 Å beneath it as cut"]}, "method": {"name": "r²SCAN on a slab", "program": "dft", "known_error": "In our r²SCAN tests, work functions were 0.2 eV too low on average and up to 0.7 (37 faces of 16 crystals), and five elements' mean surface energies within 21% of measurement; compounds' are untested."}, "notes": ["The surface stress is rough: in our test on one face of a metal, it went from 0.8 to 1.9 N/m with the mesh and the thickness.", "The cut breaks 28.0 Pt–Al (2.75 Å) and 28.0 Pt–Pt (2.75 Å) bonds per nm², for the two new faces together.", "The slab's two sides differ, so its energy and stress are their means, and any pair of numbers is in the order of the terminations.", "The slab is bare and stoichiometric. A learned potential (PET-OMat) chose its cut and starting positions, from which r²SCAN relaxed it, with its middle held. A reconstruction may have been missed, and no other thickness was tried.", "The values leave out spin–orbit coupling.", "The remaining notes are on the crystal's structure and ground state.", "A real form can lie above another if it is made at high pressure or temperature. DFT can also misrank two forms, as r²SCAN puts rutile above anatase, and hcp Co above bcc."], "caution": "The crystal's structure or ground state is in some doubt; see the notes after the results.", "structure": {"cell": {"a": 3.889}, "sites": [["Pt", "3c", 0, 0.5, 0.5], ["Al", "1a", 0, 0, 0]], "relaxed_in": "r²SCAN", "starting_structure": "a calculated one from the Materials Project", "slab": {"atoms": 24, "thickness_A": 16.5, "surface_cell": {"a": 3.89, "b": 5.5, "gamma": 90.0}}}, "values": {"mean_surface_energy_J_per_m2": 2.05, "work_function_eV": [4.84, 4.66], "mean_tensile_surface_stress_averaged_over_directions_N_per_m": 1.0, "outer_atoms_move_out_from_slab_middle_A": [{"Al": -0.23, "Pt": -0.14}, {"Pt": -0.12}]}, "ground_state": {"method": "r²SCAN", "program": "dft", "energy_above_hull_meV_per_atom": 17, "magnetic_order": "none"}, "notes_on_the_results": {"notes": ["Another cut of this face gives 1.98 J/m².", "Another cut of this face gives 2.0 J/m².", "The remaining notes are on the crystal's structure and ground state.", "The crystal lies 17 meV per atom above another structure of this formula, one from the Materials Project in space group P4/mbm."]}, "run_times": {"this_property": ["The learned potential PET-OMat, first guess at the structure, which DFT may not use (4 atoms): 12 s on 4 vCPUs (Intel Xeon).", "The learned potential PET-OMat, screening and relaxations of candidate slabs, 3 runs (at most 112 atoms): from 30 s (1 face) to 60 s (8 faces) on 16 vCPUs (AMD EPYC), summing to 2.5 min.", "r²SCAN relaxation in a fixed cell, 5 runs (cell with vacuum): from 15 s (16 atoms, 100 k-points, 5 steps) to 1.8 min (48 atoms, 36 k-points, 5 steps) on 16 vCPUs, summing to 3.4 min.", "r²SCAN relaxation in a fixed cell (48 atoms, 35 k-points, cell with vacuum, 5 steps): 4 s on one H100 GPU.", "r²SCAN single point, 9 runs: from 13 s (4 atoms, 3,332 k-points) to 4.0 min (48 atoms, 70 k-points, cell with vacuum) on 4 vCPUs, summing to 8.7 min.", "r²SCAN single point, 3 runs (cell with vacuum): from 31 s (24 atoms, 140 k-points) to 2.3 min (48 atoms, 81 k-points) on 16 vCPUs, summing to 3.5 min.", "Together these used 3.1 vCPU-hours and 4 s of an H100.", "These runs were for 6 cuts of its faces together."]}}